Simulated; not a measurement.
{"stack_from_the_bottom_up": "Si-terminated CoSi2(111) | MoSi2(110)", "subject": "The electrical resistance and the adhesion of a clean, sharp join of two conductors, as at the floor of a via in a chip's wiring.", "series": ["Sharp joins with Si-terminated CoSi2(111) (what changes is the other conductor, and with it the match of the lattices)", "Sharp joins with MoSi2(110) (what changes is the other conductor, and with it the match of the lattices)"], "method": {"structure": "Plane-wave PAW r²SCAN in our DFT code, at 0 K, with a smooth cutoff centred on 510 eV and no spin–orbit coupling. The slab has 90 atoms and 51 Å², with vacuum beyond it and a dipole correction. Its crystals share one plane lattice, at which each bulk was relaxed along the normal. Each lead's outer planes keep that bulk's spacing, and the upper ones move as one block. The rest was relaxed with 16 k-points in the plane and 0.2 eV of Gaussian smearing, without spin.", "search": "The learned potentials PET-MAD-XS and PET-MAD proposed forms, in 855 relaxations and short anneals. Those varied each crystal's translation and twin, and the number of each lead's atoms at its face (by whole formula units), which come from or go to its bulk. The first, independent searches ended 0.00 and 0.07 J/m² over PET-MAD's lowest, and others went on from their forms, so a lower one may well exist. r²SCAN relaxed 5 forms, and the lowest that kept both leads' crystals whole is given, whose start PET-MAD had put 0.02 J/m² over its own. The faces, their terminations and orientation, and the repeat were chosen, and not searched. The interfaces were kept sharp, so mixing and reaction weren't tried.", "resistance": "Landauer transmission at zero bias between two semi-infinite perfect crystals, from plane-wave PAW DFT in our DFT code, in r²SCAN, PBEsol and LAK (the meta-GGA of Lebeda, Aschebrock and Kümmel), all on one structure. The junction's potential comes from a slab of 171 atoms, with about 15 Å or more of each crystal, k-points that span 38 Å or more, a Gaussian smearing of 0.1 eV and no search for lower electronic states. Each crystal's potential comes from a bulk run of its own. The plane waves fade out smoothly around 510 eV in r²SCAN, 390 eV in PBEsol and 570 eV in LAK. The conductance per area, G, is averaged over the electrons' energies at 300 K, with the atoms at rest, and is summed over 1,023 inequivalent k-points in r²SCAN, which the program refined. With G₁ and G₂ the perfect crystals' ballistic conductances, the specific resistance is 1/G − (1/G₁ + 1/G₂)/2, a formula that takes the arriving electrons' directions to be randomised. 1 fΩ m² is 10⁻¹⁵ Ω m².", "adhesion": "The work of adhesion parts two materials. A bare lead is left with a perfect, pure face, for which any atoms come from or go to its bulk. Each half keeps the stack's plane lattice, and was shaken and relaxed by r²SCAN, with no search for reconstructions. The energies are single points with 36 k-points and 0.15 eV of smearing, extrapolated to none, each with a search for lower electronic states, which tries other magnetic orders in r²SCAN only. PBEsol and RPBE use r²SCAN's structures, scaled evenly to their own mean volume of the two leads."}, "checks_and_errors": {"resistance": "This method missed its lab check. On sharp joins of 27 pairs of elemental metals, the main method differed from the resistances measured in cold, mostly sputtered multilayers by a factor of 1.8 on average, with 16 too high, and several off by over threefold. A magnet counted by a quarter of the sum of its two spins' resistances. Without the 4 pairs that mix most in those samples the mean factor was 1.6. Where two pairs' measurements differ by over 75%, it ordered them rightly 83% of the time. Through a layer of h-BN it was many orders of magnitude under the one measurement, whose transferred sheet may not have been in clean contact. We found no usable measurement for a conducting liner, a residue or a compound's join. As a second code, SIESTA with TBtrans repeated 88 of our smaller junctions in PBEsol, on the same structures and by the same formula. Of those, 53 had a liner or residue, and 81 were drawn at random. It gave no result on 2 more. It hadn't finished 2 more. Our DFT code's whole resistance differed from SIESTA's by a median 1.9%, and by at most 17%.", "adhesion": "Works of adhesion missed our lab check, on 12 similar pairs, nearly all with Cu. Clean cells at 0 K differed from the measurements, most of which were made hot, by 99% of their size on average (10 too high).", "our_tests_of_these_stacks": "In 12 stacks, longer leads with refined k-points moved the resistance by under 4%, but by 9% through graphene. In eight, denser k-points moved the work by under 1%. Relaxing 4 Å more of each lead moved the work by up to 3%, and the resistance by up to 4% in six joins and by 5, 9 and 21% through three crystalline films. In 12 joins drawn at random, a search of twice the effort from another seed found a form over 0.01 J/m² lower once, by 0.02 J/m². Another orientation can change both values far more. ", "limits": "A real join is often rough, mixed or contaminated. A small repeat has no widely spaced misfit dislocations, and fixes the crystals' orientation and strain."}, "layers_in_r²SCAN": {"lower CoSi2": {"crystal": "fluorite", "surface_cells": 4, "principal_strains_in_the_plane_percent": [2.2, 2.0], "strain_along_the_normal_percent": -1.4}, "upper MoSi2": {"crystal": "C11b", "surface_cells": 3, "principal_strains_in_the_plane_percent": [-1.9, -2.1], "strain_along_the_normal_percent": 0.7, "least_angle_between_its_closest_rows_and_those_of_the_crystal_below_deg": 0}, "atoms_added_to_the_lower_and_the_upper_lead's_perfect_face": [-3, 0]}, "resistance": {"by_method": {"r²SCAN": {"specific_resistance_fOhm_m2": 9.68, "conductance_per_fOhm_m2": 0.068, "perfect_crystal's_ballistic_conductance_per_fOhm_m2": {"lower CoSi2": 0.812, "upper MoSi2": 0.113}, "percent_of_channels_reflected": {"lower CoSi2": 91.6, "upper MoSi2": 40.0}, "percent_that_must_reflect_for_want_of_a_channel_at_the_same_wavevector_of_this_cell": {"lower CoSi2": 86.0, "upper MoSi2": 0.0}, "program's_estimate_of_the_k_sum's_error_in_the_conductance_percent": 1.0}, "PBEsol": {"specific_resistance_fOhm_m2": 8.99, "conductance_per_fOhm_m2": 0.07303, "perfect_crystal's_ballistic_conductance_per_fOhm_m2": {"lower CoSi2": 0.82, "upper MoSi2": 0.122}, "percent_of_channels_reflected": {"lower CoSi2": 91.1, "upper MoSi2": 40.2}, "percent_that_must_reflect_for_want_of_a_channel_at_the_same_wavevector_of_this_cell": {"lower CoSi2": 85.0, "upper MoSi2": 1.0}, "change_in_the_resistance_on_every_other_k_point_percent": -5.7}, "LAK": {"specific_resistance_fOhm_m2": 10.4, "conductance_per_fOhm_m2": 0.06324, "perfect_crystal's_ballistic_conductance_per_fOhm_m2": {"lower CoSi2": 0.804, "upper MoSi2": 0.105}, "percent_of_channels_reflected": {"lower CoSi2": 92.1, "upper MoSi2": 39.5}, "percent_that_must_reflect_for_want_of_a_channel_at_the_same_wavevector_of_this_cell": {"lower CoSi2": 87.0, "upper MoSi2": 0.0}, "change_in_the_resistance_on_every_other_k_point_percent": -5.1}}, "range_across_methods_as_percent_of_their_mean": 14.7, "what_it_adds_to_a_via_of_10_by_10_nm_in_r²SCAN_ohm": 96.8, "specific_resistance_if_the_join_scattered_every_electron_at_random_from_r²SCAN's_leads_fOhm_m2": 5.03}, "adhesion": {"lower CoSi2 | upper MoSi2": {"work_of_adhesion_J_m2": {"r²SCAN": 2.4, "PBEsol": 2.7, "RPBE": 1.99}, "work_functions_of_the_parted_faces_in_r²SCAN_eV": {"lower half": 5.11, "upper half": 4.1}}}, "other_low_forms": [{"r²SCAN_energy_over_the_given_form_J_m2": 0.043, "atoms_added_to_the_lower_and_the_upper_lead's_perfect_face": [0, 0], "r²SCAN_specific_resistance_fOhm_m2": 22.8, "doubts": ["Some of these results are doubtful; see the notes after them."], "notes_on_the_results": {"doubts": ["In r²SCAN: a crystal has few channels. "]}}], "with_copper_for_comparison": {"Cu(111) | Si-terminated CoSi2(111)": {"specific_resistance_fOhm_m2": {"r²SCAN": 1.72, "PBEsol": 1.65, "LAK": 1.78}, "work_of_adhesion_J_m2": {"r²SCAN": 2.65, "PBEsol": 2.8, "RPBE": 1.95}}, "Cu(111) | MoSi2(110)": {"specific_resistance_fOhm_m2": {"r²SCAN": 14.8, "PBEsol": 13.5, "LAK": 16.3}, "work_of_adhesion_J_m2": {"r²SCAN": 2.84, "PBEsol": 3.14, "RPBE": 2.22}}}, "bonds_and_charges_in_r²SCAN": {"lower CoSi2 | upper MoSi2": {"spacing_of_the_two_first_layers_A": 1.9, "their_ranges_of_heights_A": [0.03, 0.34], "pairs_of_the_two_materials": {"Si-Si": {"shortest_A": 2.44, "within_2.66_A": {"per_nm2": 7.8, "mean_A": 2.46}}, "Si-Mo": {"shortest_A": 2.59, "within_3.07_A": {"per_nm2": 5.9, "mean_A": 2.62}}, "Co-Si": {"shortest_A": 2.3, "within_2.89_A": {"per_nm2": 11.8, "mean_A": 2.33}}, "Co-Mo": {"shortest_A": 2.85, "within_3.3_A": {"per_nm2": 11.8, "mean_A": 2.93}}}, "atoms_at_the_interface": {"lower CoSi2": {"Si": {"atoms": 2, "mean_bader_charge_e": -0.01}, "Co": {"atoms": 1, "mean_bader_charge_e": -0.77}}, "upper MoSi2": {"Mo": {"atoms": 3, "mean_bader_charge_e": 0.21}, "Si": {"atoms": 6, "mean_bader_charge_e": 0.03}}}}, "the leads' deeper relaxed planes": {"lower CoSi2": {"Si": {"atoms": 12, "mean_bader_charge_e": 0.49}, "Co": {"atoms": 4, "mean_bader_charge_e": -1.04}}, "upper MoSi2": {"Mo": {"atoms": 6, "mean_bader_charge_e": 0.1}, "Si": {"atoms": 12, "mean_bader_charge_e": -0.05}}}, "net_bader_charge_e_per_nm2": {"lower CoSi2": -1.6, "upper MoSi2": 1.6}}, "notes": ["In r²SCAN, PBEsol and LAK: a crystal has few channels. "], "structure": {"about": "The relaxed slab. Its first 24 atoms and its next 18 are perfect crystal, which the lower and the upper lead continue.", "cell_A": [[7.677, 0.0, 0.0], [-3.8477, 6.6431, 0.0], [0.0, 0.0, 36.0]], "atoms_A": [["Si", -0.003, 4.427, 10.973], ["Si", 1.921, 1.106, 10.973], ["Si", 3.835, 4.427, 10.973], ["Si", 5.759, 1.106, 10.973], ["Co", 0.001, 2.212, 10.249], ["Co", -1.923, 5.534, 10.249], ["Co", 3.839, 2.212, 10.249], ["Co", 1.915, 5.534, 10.249], ["Si", 1.919, 3.319, 9.525], ["Si", 3.843, -0.003, 9.525], ["Si", -1.919, 3.319, 9.525], ["Si", 0.005, -0.003, 9.525], ["Si", -1.923, 5.533, 7.949], ["Si", 0.001, 2.212, 7.949], ["Si", 1.916, 5.533, 7.949], ["Si", 3.84, 2.212, 7.949], ["Co", -1.919, 3.319, 7.224], ["Co", 0.005, -0.003, 7.224], ["Co", 1.92, 3.319, 7.224], ["Co", 3.844, -0.003, 7.224], ["Si", 0.0, 4.425, 6.5], ["Si", 1.924, 1.104, 6.5], ["Si", 3.838, 4.425, 6.5], ["Si", 5.762, 1.104, 6.5], ["Mo", 1.919, 5.57, 25.154], ["Mo", -1.916, 3.356, 25.154], ["Mo", 1.925, 1.141, 25.154], ["Si", 3.207, 3.365, 25.154], ["Si", -0.629, 1.15, 25.154], ["Si", -0.635, 5.579, 25.154], ["Si", 0.637, 3.347, 25.154], ["Si", 4.479, 1.132, 25.154], ["Si", -3.204, 5.561, 25.154], ["Mo", 3.846, 0.034, 27.433], ["Mo", 3.84, 4.463, 27.433], ["Mo", 0.004, 2.248, 27.433], ["Si", 1.286, 4.472, 27.433], ["Si", 5.128, 2.257, 27.433], ["Si", 1.292, 0.043, 27.433], ["Si", -1.283, 4.454, 27.433], ["Si", 2.558, 2.239, 27.433], ["Si", 6.4, 0.025, 27.433], ["Si", 6.07, 1.404, 15.585], ["Si", -1.407, 5.909, 16.409], ["Co", 1.89, 3.52, 16.382], ["Co", -3.837, 6.635, 16.444], ["Co", -1.862, 3.532, 16.347], ["Si", 1.44, 5.895, 16.426], ["Si", 3.847, 4.441, 15.601], ["Si", 1.614, 1.401, 15.584], ["Si", 0.015, 4.15, 15.377], ["Si", 1.972, 3.346, 13.978], ["Si", -0.011, 6.563, 13.991], ["Si", 5.711, 3.346, 13.975], ["Si", 0.001, 0.002, 14.042], ["Co", 1.927, 1.12, 13.324], ["Co", 0.0, 4.371, 13.204], ["Co", 5.737, 1.111, 13.331], ["Co", 3.836, 4.461, 13.287], ["Si", 3.835, 2.225, 12.558], ["Si", 1.91, 5.553, 12.541], ["Si", -0.011, 2.171, 12.532], ["Si", -1.921, 5.554, 12.544], ["Mo", -0.007, 2.253, 18.304], ["Mo", 3.855, 0.002, 18.449], ["Mo", 3.863, 4.461, 18.288], ["Si", 1.283, 0.058, 18.424], ["Si", 1.254, 4.432, 18.412], ["Si", 5.11, 2.241, 18.15], ["Si", 6.39, 0.102, 18.426], ["Si", -1.255, 4.427, 18.4], ["Si", 2.637, 2.202, 18.112], ["Mo", -1.921, 3.35, 20.604], ["Mo", 1.925, 1.145, 20.623], ["Mo", 1.923, 5.566, 20.612], ["Si", -0.614, 1.164, 20.592], ["Si", -0.638, 5.576, 20.624], ["Si", 3.2, 3.355, 20.515], ["Si", 4.479, 1.154, 20.605], ["Si", -3.213, 5.551, 20.586], ["Si", 0.641, 3.324, 20.588], ["Mo", 3.84, 4.461, 22.886], ["Mo", 0.001, 2.251, 22.889], ["Mo", 3.85, 0.033, 22.888], ["Si", 5.124, 2.256, 22.875], ["Si", 1.293, 0.042, 22.864], ["Si", 1.286, 4.467, 22.874], ["Si", 2.564, 2.246, 22.869], ["Si", 6.403, 0.027, 22.877], ["Si", -1.286, 4.452, 22.868]]}, "run_times": ["r²SCAN relaxation of a bulk crystal, in our DFT code (3 atoms): 5 s on 8 vCPUs (AMD EPYC).", "r²SCAN relaxation of a bulk crystal, in our DFT code (3 atoms): 16 s on 16 vCPUs (AMD EPYC).", "r²SCAN relaxation of the bulk crystals on their common plane lattice, in our DFT code (3 atoms): 55 s on 16 vCPUs (AMD EPYC).", "search for the stack's forms with the learned potentials PET-MAD-XS and PET-MAD, 4 runs (93 atoms): 626 to 933 s each on 16 vCPUs (AMD EPYC).", "r²SCAN relaxation of the stack, in our DFT code, 5 runs (90 to 93 atoms): 220 to 614 s each on 16 vCPUs (AMD EPYC, Intel Xeon).", "r²SCAN single point of a strained bulk crystal, in our DFT code (3 atoms): 43 s on 16 vCPUs (AMD EPYC).", "r²SCAN single point, in our DFT code, 4 runs (45 to 93 atoms): 305 to 3,700 s each on 16 vCPUs (AMD EPYC, Intel Xeon).", "r²SCAN relaxation of one of the parted halves, in our DFT code, 2 runs (45 to 48 atoms): 66 to 111 s each on 16 vCPUs (Intel Xeon).", "PBEsol relaxation of a bulk crystal, in our DFT code (3 atoms): 8 s on 8 vCPUs (AMD EPYC).", "PBEsol relaxation of a bulk crystal, in our DFT code (3 atoms): 18 s on 16 vCPUs (AMD EPYC).", "PBEsol single point, in our DFT code, 3 runs (45 to 90 atoms): 156 to 654 s each on 16 vCPUs (AMD EPYC, Intel Xeon).", "RPBE relaxation of a bulk crystal, in our DFT code (3 atoms): 11 s on 8 vCPUs (AMD EPYC).", "RPBE relaxation of a bulk crystal, in our DFT code (3 atoms): 26 s on 16 vCPUs (AMD EPYC).", "RPBE single point, in our DFT code, 3 runs (45 to 90 atoms): 122 to 415 s each on 16 vCPUs (AMD EPYC, Intel Xeon).", "PBEsol single point of a strained bulk crystal, in our DFT code (3 atoms): 98 s on 16 vCPUs (Intel Xeon).", "RPBE single point of a strained bulk crystal, in our DFT code (3 atoms): 43 s on 16 vCPUs (Intel Xeon).", "r²SCAN transmission in our DFT code, 3 runs (171 to 174 atoms): 796 to 9,401 s each on 32 vCPUs (Intel Xeon).", "r²SCAN transmission in our DFT code (171 atoms): 260 s on one H100.", "PBEsol transmission in our DFT code (171 atoms): 862 s on 32 vCPUs (Intel Xeon).", "LAK transmission in our DFT code (171 atoms): 733 s on 32 vCPUs (AMD EPYC)."]}